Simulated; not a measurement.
{"formula": "BaYCuTe2S", "space_group": "Cmcm", "property": "relaxed structure and formation energy", "method": {"name": "r²SCAN+rVV10", "program": "dft", "known_error": "On compounds with a large volume per atom in our tests, it missed measured formation enthalpies by 0.06 eV per atom and volumes by 1.7% on average. Its competing phases and elements may have used any of our builds. Put on one zero, their energies agreed within 0.13 meV per atom in nine of ten, but about one magnetic run in fifty ended in another state."}, "notes": ["A learned potential took the relaxation's first steps, and DFT finished it. No distortion of lower symmetry was looked for, except any that an order of spins or orbitals brings, so the crystal may be unstable against one.", "The values with spin–orbit coupling rest on a further run, with no atom moved. All the others leave it out.", "The hull is built from a list of measured and predicted phases of these elements, in the same method. Most of those were relaxed by a learned potential and then loosely by DFT, which in a few left the potential's cell as it was.", "In our tests the cohesive energies of 22 transition metals missed by 0.4 eV per atom on average, and a compound carries its elements' errors in proportion.", "Our list of phases has no other structure of this formula, so none was compared.", "r²SCAN+rVV10 puts Cu's and Ag's filled d levels too high, so such a compound's gap is typically 0.6 to 1.1 eV too narrow, and can close.", "With spin–orbit coupling a gap in r²SCAN+rVV10 is usually too narrow, so it needn't be nearer the real one than the gap without."], "values": {"formation_energy_eV_per_atom": -1.645, "energy_above_hull_meV_per_atom": 14, "cohesive_energy_eV_per_atom": 4.78, "band_gap_eV": 0.77, "gap_is_direct": false, "least_direct_gap_eV": 1.22, "density_g_per_cm3": 5.79, "volume_Å3_per_atom": 27.58, "magnetic_order": "none", "formation_energy_with_spin_orbit_eV_per_atom": -1.639, "band_gap_with_spin_orbit_eV": 0.65, "least_direct_gap_with_spin_orbit_eV": 1.14, "dimensions_of_bonding": 3, "is_polar": false, "nearest_neighbours_Å": {"Cu–S": 2.44, "Cu–Te": 2.63, "Y–S": 2.78, "Ba–S": 3.22}, "neighbours": {"Ba": "2 S at 3.22 Å and 6 Te (2 at 3.52 and 4 at 3.54 Å)", "Y": "2 S at 2.78 Å and 4 Te at 3.04 Å [YS₂Te₄ octahedron]", "Cu": "2 S at 2.44 Å and 2 Te at 2.63 Å [CuS₂Te₂ tetrahedron, angles 98 to 122°]", "Te": "1 Cu at 2.63 Å, 2 Y at 3.04 Å and 3 Ba (1 at 3.52 and 2 at 3.54 Å)", "S": "2 Cu at 2.44 Å (122° apart), 2 Y at 2.78 Å and 2 Ba at 3.22 Å"}, "shortest_distances_of_other_pairs_Å": {"Y–Cu": 3.42, "Ba–Cu": 3.6}, "lowest_mixture_of_other_formulas": [{"formula": "BaYCuTe3", "space_group": "Cmcm", "share_of_atoms": 0.667, "formation_energy_eV_per_atom": -1.482, "structure_is_from": "the Materials Project"}, {"formula": "BaYCuS3", "space_group": "Cmcm", "share_of_atoms": 0.333, "formation_energy_eV_per_atom": -2.012, "structure_is_from": "the Materials Project"}], "energy_above_that_mixture_meV_per_atom": 14}, "structure": {"cell": {"a": 4.253, "b": 14.665, "c": 10.612}, "sites": [["Ba", "4c", 0, 0.2783, 0.25], ["Y", "4a", 0, 0, 0], ["Cu", "4c", 0, 0.5241, 0.25], ["Te", "8f", 0, 0.3586, 0.5625], ["S", "4c", 0, 0.9431, 0.25]], "relaxed_in": "r²SCAN+rVV10", "before_relaxation": {"source": "a calculated one from the Open Quantum Materials Database", "space_group": "Cmcm", "cell": {"a": 4.261, "b": 14.903, "c": 10.663}, "sites": [["Ba", "4c", 0, 0.2793, 0.25], ["Y", "4a", 0, 0, 0], ["Cu", "4c", 0, 0.5233, 0.25], ["Te", "8f", 0, 0.359, 0.5629], ["S", "4c", 0, 0.9424, 0.25]]}}, "notes_on_the_results": {"notes": ["Through its 6 Te and 2 S, Ba shares faces with 2 Ba, edges with 4 Ba, 6 Y and 3 Cu, and corners with 4 Y and 4 Cu. Through its 4 Te and 2 S, Y shares edges with 6 Ba, 2 Y and 4 Cu, and corners with 4 Ba and 2 Y (Y–S–Y 145°). Through its 2 Te and 2 S, Cu shares edges with 3 Ba and 4 Y, and corners with 4 Ba and 2 Cu (Cu–S–Cu 122°).", "The formation energy is relative to bcc Ba, hcp Y (ferromagnetic in r²SCAN+rVV10, unlike the real metal; the moments lower that metal by about 40 meV per Y atom), fcc Cu, trigonal Te and orthorhombic S₈.", "No moments survive from a start with parallel spins.", "The band gap is indirect, from Γ to the zone-boundary point k = (0, 1, 0). The least direct gap lies at the zone-boundary point k = (0, 1, 0). Here k is in the reciprocal axes of the conventional cell."]}, "run_times": {"relaxation_and_ground_state": ["The learned potential PET-MAD, first guess at the structure, which DFT may not use (12 atoms): 17 s on 4 vCPUs (AMD EPYC).", "r²SCAN+rVV10 single point, 4 runs (12 atoms): from 10 s (48 k-points) to 24 s (160 k-points) on 4 vCPUs (AMD EPYC), summing to 72 s.", "r²SCAN+rVV10 relaxation (12 atoms, 81 k-points, 5 steps): 11 s on 16 vCPUs (AMD EPYC).", "r²SCAN+rVV10 single point with band energies (12 atoms, 80 k-points, bands at 99 k-points): 13 s on 16 vCPUs (AMD EPYC).", "r²SCAN+rVV10 single point with band energies (12 atoms, 80 k-points, bands at 8 k-points): 14 s on 4 vCPUs (AMD EPYC).", "r²SCAN+rVV10+SOC single point with band energies, 2 runs (12 atoms, 48 k-points): 17 s (bands at 10 k-points) and 21 s (with a search for the band edges over many further k-points) on 16 vCPUs (AMD EPYC).", "Together these used 23 vCPU-minutes."]}}